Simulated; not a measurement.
{"formula": "BiScO4", "space_group": "Cmmm", "property": "effective masses", "method": {"name": "r²SCAN without spin–orbit coupling or phonons, as the bare bands' conductivity masses, averaged over each edge's carriers at 300 K", "program": "The DFT code and BoltzTraP2 26.3.1"}, "notes": ["A carrier's mass is the harmonic mean over directions.", "The distance to the next band is the least at one k-point, among the states within 0.1 eV of the edge.", "Spin–orbit coupling on its heavy atoms can change the masses markedly.", "The remaining notes are on the crystal's structure and ground state.", "The ground state's two gaps alone don't show whether spin–orbit coupling has inverted the bands."], "caution": "Some of these results are doubtful; see the notes after them.", "structure": {"cell": {"a": 6.735, "b": 6.992, "c": 3.282}, "sites": [["Bi", "2a", 0, 0, 0], ["Sc", "2c", 0.5, 0, 0.5], ["O", "4g", 0.3059, 0, 0], ["O", "4j", 0, 0.1952, 0.5]], "relaxed_in": "r²SCAN", "starting_structure": "a calculated one from the Alexandria database"}, "values": {"electron_mass_mₑ": 0.27, "electron_masses_by_direction_mₑ": {"along a": 0.22, "along c": 0.31, "along b": 0.32}, "electron_density_of_states_mass_mₑ": 0.27, "effective_density_of_conduction_states_at_300_K_per_cm3": 3.5e+18, "conduction_bottom_at": "Γ", "distance_to_the_next_conduction_band_eV": 4.4, "hole_mass_mₑ": 1.8, "hole_masses_by_direction_mₑ": {"along a": 1.4, "along b": 1.9, "along c": 2.2}, "hole_density_of_states_mass_mₑ": 1.7, "effective_density_of_valence_states_at_300_K_per_cm3": 5.8e+19, "valence_top_at": "Γ", "distance_to_the_next_valence_band_eV": 0.51}, "ground_state": {"method": "r²SCAN", "program": "dft", "energy_above_hull_meV_per_atom": 22, "magnetic_order": "none"}, "notes_on_the_results": {"notes": ["The gap of these bands, 0.74 eV, is well under HSE06's with spin–orbit coupling, 1.80, so a light band's mass is probably too light.", "The remaining notes are on the crystal's structure and ground state.", "At its size, the gap in r²SCAN is typically 20 to 40% too narrow, by our tests, and can be under half the real one."], "on_the_method": {"known_error": "These bands' gap is far from HSE06's, which our tests don't cover, and a light band's mass can then be off by a factor of two or more."}}, "run_times": {"this_property": ["r²SCAN single point with band energies, 6 runs (6 atoms, 300 k-points): from 3 s (bands at 63 k-points) to 9 s (bands at 320 k-points) on 4 vCPUs (AMD EPYC), summing to 34 s.", "BoltzTraP2, band interpolation and Boltzmann transport (6 atoms, 2 bands, 393 irreducible k-points): 24 s on 4 vCPUs (AMD EPYC).", "Together these used 3.9 vCPU-minutes."]}}